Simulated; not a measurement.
{"formula": "BeAsH", "space_group": "Pmc2_1", "property": "spin–orbit splittings at the band edges", "method": {"name": "r²SCAN with spin–orbit coupling", "program": "dft", "known_error": "In our tests on 11 semiconductors with no atom heavier than tellurium, r²SCAN's split-off energies were typically 5% under the measured ones (in Carrier and Wei, arXiv:cond-mat/0403409), while its gaps are usually too narrow, and its spin splittings have had only one test against measurement (Sakano et al., arXiv:1205.3005)."}, "notes": ["The bands, and so the gap, were made self-consistent with spin–orbit coupling, with no atom moved.", "Coordinates of k are in the reciprocal axes of the conventional cell."], "caution": "Some of these results are doubtful; see the notes after them.", "values": {"r²SCAN_gap_without_the_coupling_eV": 0.36, "r²SCAN_gap_with_the_coupling_eV": 0.35, "valence_top_at": "Γ", "conduction_bottom_at": "zone-boundary point k = (0.5, 0.5, 0)", "valence_spin_splitting_meV": 0, "valence_spin_splitting_coefficient_α_eV_Å": 0.11, "conduction_spin_splitting_meV": 0, "conduction_spin_splitting_coefficient_α_eV_Å": "under 0.05"}, "structure": {"cell": {"a": 3.93, "b": 5.257, "c": 3.764}, "sites": [["Be", "2a", 0, 0.1472, 0], ["As", "2b", 0.5, 0.3503, 0.0639], ["H", "2a", 0, 0.1099, 0.6235]], "relaxed_in": "r²SCAN", "starting_structure": "a calculated one from the Open Quantum Materials Database"}, "ground_state": {"method": "r²SCAN", "program": "dft", "energy_above_hull_meV_per_atom": 39, "magnetic_order": "none"}, "notes_on_the_results": {"notes": ["r²SCAN's gap with the coupling, 0.35 eV, is well under HSE06's with spin–orbit coupling, 0.83, which can make the spin splittings many times too large.", "Without the coupling, neither edge is a threefold level that lies clear of the other bands, so no split-off energy is given.", "Spins at the valence edge: the band's two branches lie within 1 meV of each other. Near Γ they part by 2αk, with a linear coefficient α of 0.11 eV Å along [1 0 0] and next to nothing across it. The spins keep mostly to one axis, along [0 1 0]. Their component along it makes up 100% of their squared length, with each direction of k weighted by its splitting squared. Rashba's pattern makes up 50% of the spins' squared length, with the same weights.", "Spins at the conduction edge: the band's two branches lie within 1 meV of each other. Near the zone-boundary point k = (0.5, 0.5, 0) they have no splitting that is linear in k, or one with a coefficient under 0.05 eV Å. The fit gives about 0.045, which is too small to be resolved here.", "The remaining notes are on the crystal's structure and ground state.", "In r²SCAN, a gap as narrow as this crystal's is often half the real one, or less."]}, "run_times": {"this_property": ["r²SCAN+SOC single point with band energies (6 atoms, 200 k-points, with a search for the band edges over many further k-points): 9 s on 16 vCPUs (Intel Xeon)."]}}